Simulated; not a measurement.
{"formula": "NaF", "space_group": "Fm-3m", "property": "the electronic and static permittivities, Born charges and optical vibrations at Γ", "method": {"name": "the dielectric response, starting from the crystal as relaxed in r²SCAN+rVV10", "program": "our DFT code", "run_in": "r²SCAN+rVV10", "as_run": ["Our DFT code calculated the response to a field by perturbation theory in r²SCAN, and the vibrations at Γ from displacements in r²SCAN+rVV10, for the relaxed crystal."], "by_quantity": ["birefringence: r²SCAN, of the electrons alone, at long wavelengths; in size", "electronic permittivity: r²SCAN", "refractive index: r²SCAN, of the electrons alone, at long wavelengths"], "in_general": "Perturbation theory gives the electronic permittivity and, except in most magnets, the Born charges. Where it can't take the ground state's functional, another stands in. Harmonic vibrations give the ions' part. Against measurements, r²SCAN's electronic permittivity was typically 5% off (HSE06's 2%), at worst 31% high or 66% low, and the top frequency 3%. Across 120 crystals, r²SCAN's static permittivity was typically 4% off below 20, and 21% above. Our DFT code gives the electrons' response and force constants. A repeat uses VASP. Our own scripts take slopes where runs give only forces or Berry phases, impose symmetry and sum rules, find the modes, and apply Gonze and Lee's formulas."}, "notes": ["Our DFT code calculated the response to a field by perturbation theory in r²SCAN, and the vibrations at Γ from displacements in r²SCAN+rVV10, for the relaxed crystal."], "structure": {"cell": {"a": 4.571}, "sites": [["Na", "4a", 0, 0, 0], ["F", "4b", 0.5, 0.5, 0.5]], "relaxed_in": "r²SCAN+rVV10", "starting_structure": "a measured one from the Crystallography Open Database"}, "values": {"electronic_permittivity": "1.82 (in r²SCAN)", "static_permittivity": 4.5, "refractive_index": "1.349 (in r²SCAN)", "birefringence": "0 (in r²SCAN)", "lowest_optical_vibration_at_Γ_in_cm⁻¹": 272, "highest_vibration_at_Γ_without_the_longitudinal_shift_in_cm⁻¹": 272, "highest_vibration_at_Γ_with_the_longitudinal_shift_in_cm⁻¹": 428}, "notes_on_the_results": {"notes": ["Electronic permittivity ε∞, with the ions held: 1.82. Well below the gap and above the vibrations, the mean gives a refractive index of 1.349.", "Born charges in e, as means over directions: Na +1.00, F −1.00.", "Static permittivity, with the ions free and the cell held: 4.49. The ions' part comes from the vibration at 272 cm⁻¹, whose kinetic energy is 55% F and 45% Na.", "Optical vibrations at Γ, without the longitudinal shift, in cm⁻¹: 272* (×3). Those marked * are infrared-active. With the field that a long polar wave brings, the highest frequency in any direction is 428 cm⁻¹."]}, "run_times": {"this_calculation": ["Our DFT code, r²SCAN+rVV10 finite-difference Γ-point phonons with their ground state (2 atoms, 7×7×7 k-mesh): 13 s on 4 vCPUs (Intel Xeon).", "Our DFT code, r²SCAN DFPT permittivity and Born charges with their ground state (2 atoms, 7×7×7 k-mesh): 2 s on 4 vCPUs (Intel Xeon).", "Together these used 60 vCPU-seconds."]}}